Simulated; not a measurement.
{"formula": "Mn2NiIr", "space_group": "I-4m2", "property": "altermagnetism and spin splitting", "method": {"name": "r²SCAN", "program": "dft", "known_error": "Its classing of a given order agreed with a second analysis for all 137 antiferromagnets in our tests, so it is as sure as the calculated order and structure."}, "notes": ["The values leave out spin–orbit coupling.", "The remaining notes are on the crystal's structure and ground state.", "A non-collinear magnetic order, of which none was calculated, may be lower.", "r²SCAN can give a metal moments that are too large, or that the real one lacks, and can choose the wrong order.", "r²SCAN's large moments on Mn made several metals' volumes over 5% too large in our tests."], "caution": "The crystal's structure or ground state is in some doubt; see the notes after the results.", "structure": {"cell": {"a": 3.684, "c": 7.639}, "sites": [["Mn", "2a", 0, 0, 0], ["Mn", "2c", 0, 0.5, 0.25], ["Ni", "2b", 0, 0, 0.5], ["Ir", "2d", 0, 0.5, 0.75]], "relaxed_in": "r²SCAN", "starting_structure": "a calculated one from the Alexandria database"}, "values": {"is_altermagnet": false, "largest_spin_moment_within_a_sphere_μB": 3.61}, "ground_state": {"method": "r²SCAN", "program": "dft", "energy_above_hull_meV_per_atom": 82, "magnetic_order": "antiferromagnetic"}, "notes_on_the_results": {"notes": ["In the calculated order, spins are opposed in half of the Mn1–Mn2 pairs at 2.65 Å and in none of the Mn1–Mn1 pairs at 3.68 Å. An element's sites are numbered as they come in the structure. The real crystal's pattern can be another.", "It isn't an altermagnet, since a translation takes one spin's atoms to the other's, which makes the two spins' bands the same at every k-point. None of the orders that were searched is one.", "The remaining notes are on the crystal's structure and ground state.", "In its magnetic order, a distortion strains the crystal by up to 0.5% and shifts atoms by up to 0.05 Å, which is averaged out in the structure that is given."]}}